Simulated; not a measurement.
{"formula": "C28H30N4NiO8", "space_group": "P-1", "property": "band gap", "method": {"name": "HSE06, without phonons or spin–orbit coupling", "program": "dft", "known_error": "In our tests on 44 magnetic insulators of 3d metals, HSE06 missed the measured gap, mostly an edge of absorption, by 0.7 eV on average, and was usually too wide."}, "notes": ["The least direct gap is taken within one spin.", "Excitations within a partly filled d shell can absorb light far below this gap.", "Coordinates of k are in the reciprocal axes of the conventional cell.", "The remaining notes are on the crystal's structure and ground state.", "r²SCAN+rVV10 can choose the wrong magnetic order, or give one to a crystal that really has none."], "caution": "The crystal's structure or ground state is in some doubt; see the notes after the results.", "values": {"band_gap_eV": 3.61, "gap_type": "indirect, but nearly direct", "valence_top_at": "zone-boundary point k = (0.5, 0.5, 0.5)", "conduction_bottom_at": "Γ", "least_direct_gap_eV": 3.62, "least_direct_gap_at": "zone-boundary point k = (0, 0.5, 0)"}, "structure": {"cell": {"a": 7.703, "b": 9.603, "c": 9.611, "alpha": 77.8, "beta": 85.56, "gamma": 71.1}, "sites": [["N", "2i", 0.0041, 0.7835, 0.0836], ["N", "2i", 0.3428, 0.5617, 0.8514], ["H", "2i", 0.0205, 0.8276, 0.4818], ["H", "2i", 0.0211, 0.6096, 0.7393], ["H", "2i", 0.1726, 0.25, 0.6605], ["H", "2i", 0.2221, 0.8953, 0.8297], ["H", "2i", 0.2487, 0.4643, 0.2956], ["H", "2i", 0.2496, 0.1728, 1.002], ["H", "2i", 0.2552, 0.722, 0.1792], ["H", "2i", 0.2413, 0.6474, 0.7955], ["H", "2i", 0.3561, 0.848, 0.9604], ["H", "2i", 0.3508, 0.7396, 0.4512], ["H", "2i", 0.4179, 0.0769, 0.215], ["H", "2i", 0.3928, 0.839, 0.6449], ["H", "2i", 0.4414, 0.5916, 0.8916], ["H", "2i", 0.4468, 0.3872, 0.6068], ["H", "2i", 0.464, 0.7969, 0.2934], ["Ni", "1a", 0, 0, 0], ["C", "2i", 0.0157, 0.4992, 0.7905], ["C", "2i", 0.0607, 0.0885, 0.2648], ["C", "2i", 0.1173, 0.1703, 0.4826], ["C", "2i", 0.136, 0.5418, 0.2301], ["C", "2i", 0.1408, 0.6841, 0.1653], ["C", "2i", 0.1415, 0.2562, 0.9364], ["C", "2i", 0.1576, 0.3965, 0.8759], ["C", "2i", 0.1847, 0.1216, 0.3559], ["C", "2i", 0.225, 0.2153, 0.5613], ["C", "2i", 0.3251, 0.4281, 0.9096], ["C", "2i", 0.3627, 0.117, 0.3115], ["C", "2i", 0.4011, 0.2165, 0.5145], ["C", "2i", 0.4685, 0.1657, 0.3893], ["C", "2i", 0.4854, 0.7302, 0.4016], ["O", "2i", 0.1098, 0.8461, 0.7231], ["O", "2i", 0.131, 0.0027, 0.1779], ["O", "2i", 0.2604, 0.932, 0.9086], ["O", "2i", 0.4424, 0.3311, 0.9909]], "relaxed_in": "r²SCAN+rVV10", "starting_structure": "a measured one from the Crystallography Open Database"}, "ground_state": {"method": "r²SCAN+rVV10", "program": "dft", "energy_above_hull_meV_per_atom": 142, "band_gap_eV": 2.16, "magnetic_order": "ferromagnetic", "kind_of_order_is_decided_in_this_method": false}, "notes_on_the_results": {"notes": ["Both edges belong to the majority spin.", "The remaining notes are on the crystal's structure and ground state.", "The magnetic order is undecided, since the lowest states are too close to rank with confidence. The spins lie 7.7 Å or more apart and hardly couple, so they would be paramagnetic at all but the lowest temperatures."]}, "run_times": {"this_property": ["HSE06 single point with band energies (71 atoms, 12 k-points, bands at 7 k-points, spin-polarised): 90 s on 32 vCPUs (Intel Xeon)."]}}